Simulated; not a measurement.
{"formula": "SrRu2P2", "space_group": "I4/mmm", "property": "Raman spectrum", "method": {"name": "harmonic modes at Γ, from force constants by perturbation theory in r²SCAN", "program": "The DFT code, with our own scripts for the modes and their symmetries", "known_error": "In our tests on 8 metals, half of 23 measured Raman lines were met within 2.1%, but three were 13 to 15% off."}, "notes": ["Only a few kinds of bond are examined in naming a mode's motion, so it may also stretch others.", "The lines' areas aren't calculated.", "The k-points can move a metal's low modes far: in our tests a denser mesh raised one by half in one metal, and made a large imaginary one real in another."], "caution": "Some of these results are doubtful; see the notes after them.", "structure": {"cell": {"a": 4.032, "c": 11.32}, "sites": [["Sr", "2a", 0, 0, 0], ["Ru", "4d", 0, 0.5, 0.25], ["P", "4e", 0, 0, 0.3497]], "relaxed_in": "r²SCAN", "starting_structure": "a calculated one from the Materials Project"}, "values": {"lines_allowed_by_symmetry": 4, "strongest_line_cm-1": null, "strongest_line_percent_of_area": null, "strongest_line_efficiency_1e-9_per_cm_per_sr": null, "total_efficiency_1e-9_per_cm_per_sr": null, "lines": [{"frequency_cm-1": 183, "symmetry": "B1g", "kinetic_energy_and_motion": "Ru 100%"}, {"frequency_cm-1": 225, "symmetry": "Eg", "kinetic_energy_and_motion": "Ru 70%, P 30%"}, {"frequency_cm-1": 374, "symmetry": "Eg", "kinetic_energy_and_motion": "P 70%, Ru 30%; stretches Ru–P"}, {"frequency_cm-1": 388, "symmetry": "A1g", "kinetic_energy_and_motion": "P 100%"}], "optical_modes_by_where_symmetry_allows_them": {"Raman": "A1g + B1g + 2Eg", "infrared": "2A2u + 2Eu"}}, "ground_state": {"method": "r²SCAN", "program": "dft", "energy_above_hull_meV_per_atom": 0, "magnetic_order": "none"}, "notes_on_the_results": {"notes": ["In r²SCAN the crystal has no gap, so any laser would be in resonance.", "A separate calculation of its harmonic spectrum, by frozen waves, found no imaginary mode at its own wavevectors."]}, "run_times": {"this_property": ["r²SCAN DFPT Γ-point phonons with their ground state (5 atoms, 864 k-points): 94 s on 16 vCPUs (AMD EPYC)."]}}